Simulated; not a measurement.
{"formula": "Ti4Fe3Pt", "space_group": "P4/mmm", "property": "magnetic ground state among collinear orders", "method": {"name": "r²SCAN", "program": "dft", "known_error": "On metals of V to Ni other than oxides and halides in our tests, it told rightly whether a magnet has a net moment or is an antiferromagnet in 82 of 96, made strong magnets' net moments 14% too large on average, and gave moments to 13 of 22 that have no magnetic order. Its competing phases and elements may have used any of our builds. Put on one zero, their energies agreed within 0.13 meV per atom in nine of ten, but about one magnetic run in fifty ended in another state."}, "notes": ["The moments are spins alone, and a site's is that within a sphere whose radius is about 0.4 of its atom's shortest bond.", "A label such as Fe1 counts that element's sites, in the structure's order.", "The values with spin–orbit coupling rest on a further run, with no atom moved and the spins started along c. All the others leave it out.", "The polarisation is averaged over about 0.1 eV.", "Moments that are too large can reverse the polarisation's sign, as they do in iron.", "r²SCAN puts the magnetic metals Cr, Fe and Co too low in energy beside many of their compounds, so one that has been made can seem unstable, most of all where that element is among its competing phases.", "In our tests r²SCAN made most magnetic metals' net moments too large, a few by over half. A weak moment can be several times too large, and even a large one may not be real."], "caution": "Some of these results are doubtful; see the notes after them.", "values": {"magnetic_order": "ferrimagnetic", "kind_of_order_is_decided_in_this_method": true, "net_moment_μB_per_formula_unit": 1.77, "magnetisation_T": 0.18, "site_moments_μB": {"Ti": -0.67, "Fe1": 1.79, "Fe2": 2.08, "Fe3": 1.83, "Pt": 0.14}, "spin_polarisation_at_fermi_level_percent": 20, "with_spin_orbit": {"sizes_of_spin_moments_μB": {"Ti": 0.66, "Fe": {"from": 1.79, "to": 2.08}}, "net_spin_moment_μB_per_formula_unit": 1.83}, "without_it_on_the_same_k_points": {"sizes_of_spin_moments_μB": {"Ti": 0.66, "Fe": {"from": 1.79, "to": 2.08}}, "net_spin_moment_μB_per_formula_unit": 1.79}, "list_of_orders": [{"order": "parallel spins on Fe1, Fe2 and Fe3 with Ti opposed", "energy_meV_per_magnetic_atom": 0}, {"order": "spins opposed in none of the Fe1–Fe3 pairs at 3.03 Å, half of the Fe1–Fe2 pairs at 3.06 Å and none of the Fe1–Fe1 pairs at 4.29 Å", "energy_meV_per_magnetic_atom": 71}, {"order": "spins opposed in none of the Fe1–Fe3 pairs at 3.03 Å, all of the Fe1–Fe2 pairs at 3.06 Å and none of the Fe1–Fe1 pairs at 4.29 Å", "energy_meV_per_magnetic_atom": 74}]}, "structure": {"cell": {"a": 4.292, "c": 6.107}, "sites": [["Ti", "4i", 0, 0.5, 0.2392], ["Fe", "1a", 0, 0, 0], ["Fe", "1b", 0, 0, 0.5], ["Fe", "1c", 0.5, 0.5, 0], ["Pt", "1d", 0.5, 0.5, 0.5]], "relaxed_in": "r²SCAN", "starting_structure": "a calculated one from the Alexandria database"}, "ground_state": {"method": "r²SCAN", "program": "dft", "energy_above_hull_meV_per_atom": 21}, "notes_on_the_results": {"notes": ["By their coarse meshes of k-points, the list's energies can be several meV off.", "This is the lowest state found from 19 collinear starts. The list's distances and energies, per Fe, are from rougher runs with fewer k-points, on the structure relaxed from parallel spins. With the two compared states relaxed and with the full k-points, the best other state whose large spins aren't parallel lies 65 meV per Fe higher. The list leaves out further states, from +89 up."]}}